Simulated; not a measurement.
{"series": "Loss of NH2 from MCl4(NH2) as a radical, in the gas", "what_changes": "the central atom, M", "about": "These values are gathered from the members' own records, and the series may have further members that aren't given here. A pair of members is compared in the methods that have both. The methods disagree on it if two put it in opposite orders, each by more than any stated margin, and it's otherwise too close to tell if one is within that margin. Signs are counted likewise. A percentage is null where the mean size is within the margin. Agreement between methods doesn't show that they're right.", "quantities": [{"quantity": "the reaction's enthalpy at 298 K, in kJ/mol", "methods_and_checks": ["Single points, in Gaussian bases, on PBE0-D3(BJ) structures, with shared vibrational and spin–orbit terms. CCSD(T) is in a triple-zeta basis, with MP2's correction to quadruple zeta. A member may never have been made. The check that follows covers only the members that are marked as within it. On 30 measured transition metals' bond enthalpies (nearly all to F, Cl or methyl, and none of them to Zr or Hf), ωB97M-V is off by a mean of 18 kJ/mol (4.8%), and passes the marks that were set beforehand."], "members": [{"member": "NbCl4(NH2)", "ωB97M-V": 269.7, "PBE0-D3(BJ)": 272.4, "r²SCAN-D4": 281.9, "ωB97M(2)": 286.7, "CCSD(T)": 281.6}, {"member": "TaCl4(NH2)", "ωB97M-V": 346.3, "PBE0-D3(BJ)": 346.2, "r²SCAN-D4": 347.5, "ωB97M(2)": 360.4, "CCSD(T)": 354.7}, {"member": "MoCl4(NH2)", "ωB97M-V": 203.8, "PBE0-D3(BJ)": 210.3, "r²SCAN-D4": 219.9, "ωB97M(2)": 226.0, "CCSD(T)": 218.5}], "agreement": {"margin": 4.0, "all methods": {"on_each_member's_sign": {"agree": 3, "disagree": 0}, "on_each_pair's_order": {"agree": 3, "disagree": 0}}, "PBE0-D3(BJ) against ωB97M-V": {"on_each_member's_sign": {"agree": 3, "disagree": 0}, "on_each_pair's_order": {"agree": 3, "disagree": 0}, "mean_difference": 3.03, "mean_absolute_difference_as_percent_of_the_mean_size": 1.1, "mean_absolute_difference_in_changes_between_members_as_percent_of_their_mean_size": 4.6}, "r²SCAN-D4 against ωB97M-V": {"on_each_member's_sign": {"agree": 3, "disagree": 0}, "on_each_pair's_order": {"agree": 3, "disagree": 0}, "mean_difference": 9.83, "mean_absolute_difference_as_percent_of_the_mean_size": 3.6, "mean_absolute_difference_in_changes_between_members_as_percent_of_their_mean_size": 10.5}, "ωB97M(2) against ωB97M-V": {"on_each_member's_sign": {"agree": 3, "disagree": 0}, "on_each_pair's_order": {"agree": 3, "disagree": 0}, "mean_difference": 17.8, "mean_absolute_difference_as_percent_of_the_mean_size": 6.5, "mean_absolute_difference_in_changes_between_members_as_percent_of_their_mean_size": 5.7}, "CCSD(T) against ωB97M-V": {"on_each_member's_sign": {"agree": 3, "disagree": 0}, "on_each_pair's_order": {"agree": 3, "disagree": 0}, "mean_difference": 11.7, "mean_absolute_difference_as_percent_of_the_mean_size": 4.3, "mean_absolute_difference_in_changes_between_members_as_percent_of_their_mean_size": 4.4}}}, {"quantity": "the length of the bond that breaks, in Å", "methods_and_checks": ["Relaxed in PBE0-D3(BJ), in the DFT code. On 33 measured gas-phase bond lengths, PBE0-D3(BJ) is off by a mean of 0.009 Å (0.5%), and passes the marks that were set beforehand."], "members": [{"member": "NbCl4(NH2)", "PBE0-D3(BJ)": 1.938}, {"member": "TaCl4(NH2)", "PBE0-D3(BJ)": 1.941}, {"member": "MoCl4(NH2)", "PBE0-D3(BJ)": 1.869}]}]}